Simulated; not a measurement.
{"series": "interstitial H beside site 75 in a stack of amorphous Al₂O₃ on amorphous InGaZnO₄, and in stacks made from the same glass, by the channel's share of In among In and Ga", "what_changes": "the channel's share of In among In and Ga, and with it the glass's own bonds and built-in field, as it rearranged when its cations were replaced. So a change between members is partly an accident of this small cell, and needn't have the sign of the mean over a film", "about": "These values are gathered from the members' own records, and the series may have further members that aren't given here. A pair of members is compared in the methods that have both. The methods disagree on it if two put it in opposite orders, each by more than any stated margin, and it's otherwise too close to tell if one is within that margin. Signs are counted likewise. A percentage is null where the mean size is within the margin. Agreement between methods doesn't show that they're right.", "quantities": [{"quantity": "the formation energy of charge +1, in eV, with atoms exchanged with their elements and the Fermi level at the valence edge that each member names", "methods_and_checks": ["Plane-wave PAW DFT, with waves that fade out about a cutoff of 510 eV and end at 561, the one k-point (¼, ¼, ¼) and 0.01 eV of Gaussian smearing. The meta-GGA r²SCAN and the screened hybrid HSE06 each relaxed all the atoms, at a fixed lattice. Each cell is a periodic stack of 200 to 350 atoms or so, and a charge's images are corrected for in a model of layered dielectrics. Each charge has the lowest form that a search found near that site with the charge kept at the defect. Where a level lies outside the stack's gap, one of its charges is only metastable, and may lie several eV over a form that gives its carrier to the bands. A layer's band edges are calculated apart, in the same functional on a k-mesh, and lined up by the potential at its inner atoms. They are the bulk material's, and lack a thin layer's confinement, though a monolayer's are those of the lone sheet. A crystal's have r²SCAN's shift from spin–orbit coupling, which nothing else has, and a glass's lie in the tails of its bands. Against 10 measured levels of dangling bonds at Si and SiC under SiO₂, HSE06 was 0.58 eV off on average (28% of the gap). That failed our check, as it did no better between like cases than predicting no change. On Si its +1/0 levels were on average 0.31 eV too low (28%), and its 0/−1 levels 0.13 eV too high (12%). On SiC those of a C adatom over a second-layer C, which may not be the measured centre, were 2.01 eV too high (62%). Against 46 measured levels of main-group defects in bulk crystals, placed in the middle of such stacks' channels, HSE06 gave a value for 43, and was 0.13 eV off on average (7% of the gap). That missed our marks, but beat predicting no change between like cases. Against 24 measured levels of transition metals placed likewise, HSE06 was 0.18 eV off on average (13% of the gap). That passed our check. Against 9 measured levels in insulators, which are less surely assigned, HSE06 gave a value for 7, and was 0.54 eV off on average (8% of the insulator's calculated gap), mostly too low. That missed our marks, but beat predicting no change between like cases. Against 36 measured valence offsets at insulators, HSE06 was 0.73 eV off on average (36% of their size), mostly too low. That missed our marks, but beat predicting no change between like cases. HSE06's isotropic hyperfine couplings were a median of 22% from 9 measured ones. That missed our marks, but beat predicting no change between like cases."], "members": [{"member": "25%: interstitial H, 3.5 Å into the amorphous InGa₃Zn₂O₈ from interface 1, amorphous InGa₃Zn₂O₈ under amorphous Al₂O₃ (started beside O75), from the valence edge of amorphous InGa₃Zn₂O₈", "note": "In HSE06 these atoms have left their sites in the clean stack, by up to 1.6 Å: in charge 0 and −1, O75. The energies and levels of such a charge include that rearrangement.", "HSE06": -3.31, "HISS": -3.86, "r²SCAN": -2.35}, {"member": "50%: interstitial H, 4.7 Å into the amorphous InGaZnO₄ from interface 1, amorphous InGaZnO₄ under amorphous Al₂O₃ (started beside O75), from the valence edge of amorphous InGaZnO₄", "note": "In HSE06 these atoms have left their sites in the clean stack, by up to 1.7 Å: in charge +1, Zn41. The energies and levels of such a charge include that rearrangement. In HSE06's charge +1 the stack has rebonded well beyond the defect, and an atom over 5 Å away has moved by over 1 Å. Its energy and levels include that rearrangement. A cell of twice the area moves HSE06's energy of charge +1 by +0.26 eV, so the values aren't converged to better than that.", "HSE06": -3.51, "HISS": -4.1, "r²SCAN": -2.6}, {"member": "75%: interstitial H, 6.8 Å into the amorphous In₃GaZn₂O₈ from interface 2, amorphous In₃GaZn₂O₈ over amorphous Al₂O₃ (started beside O75), from the valence edge of amorphous In₃GaZn₂O₈", "HSE06": -3.57, "HISS": -4.17, "r²SCAN": -2.64}], "agreement": {"margin": 0.05, "all methods": {"on_each_member's_sign": {"agree": 3, "disagree": 0}, "on_each_pair's_order": {"agree": 2, "disagree": 0, "too_close_to_tell": 1}}, "HISS against HSE06": {"on_each_member's_sign": {"agree": 3, "disagree": 0}, "on_each_pair's_order": {"agree": 3, "disagree": 0}, "mean_difference": -0.58, "mean_absolute_difference_as_percent_of_the_mean_size": 16.7, "mean_absolute_difference_in_changes_between_members_as_percent_of_their_mean_size": 19.2}, "r²SCAN against HSE06": {"on_each_member's_sign": {"agree": 3, "disagree": 0}, "on_each_pair's_order": {"agree": 2, "disagree": 0, "too_close_to_tell": 1}, "mean_difference": 0.933, "mean_absolute_difference_as_percent_of_the_mean_size": 26.9, "mean_absolute_difference_in_changes_between_members_as_percent_of_their_mean_size": 19.2}}}, {"quantity": "the formation energy of charge −1, in eV, with atoms exchanged with their elements and the Fermi level at the valence edge that each member names", "methods_and_checks": ["Plane-wave PAW DFT, with waves that fade out about a cutoff of 510 eV and end at 561, the one k-point (¼, ¼, ¼) and 0.01 eV of Gaussian smearing. The meta-GGA r²SCAN and the screened hybrid HSE06 each relaxed all the atoms, at a fixed lattice. Each cell is a periodic stack of 200 to 350 atoms or so, and a charge's images are corrected for in a model of layered dielectrics. Each charge has the lowest form that a search found near that site with the charge kept at the defect. Where a level lies outside the stack's gap, one of its charges is only metastable, and may lie several eV over a form that gives its carrier to the bands. A layer's band edges are calculated apart, in the same functional on a k-mesh, and lined up by the potential at its inner atoms. They are the bulk material's, and lack a thin layer's confinement, though a monolayer's are those of the lone sheet. A crystal's have r²SCAN's shift from spin–orbit coupling, which nothing else has, and a glass's lie in the tails of its bands. Against 10 measured levels of dangling bonds at Si and SiC under SiO₂, HSE06 was 0.58 eV off on average (28% of the gap). That failed our check, as it did no better between like cases than predicting no change. On Si its +1/0 levels were on average 0.31 eV too low (28%), and its 0/−1 levels 0.13 eV too high (12%). On SiC those of a C adatom over a second-layer C, which may not be the measured centre, were 2.01 eV too high (62%). Against 46 measured levels of main-group defects in bulk crystals, placed in the middle of such stacks' channels, HSE06 gave a value for 43, and was 0.13 eV off on average (7% of the gap). That missed our marks, but beat predicting no change between like cases. Against 24 measured levels of transition metals placed likewise, HSE06 was 0.18 eV off on average (13% of the gap). That passed our check. Against 9 measured levels in insulators, which are less surely assigned, HSE06 gave a value for 7, and was 0.54 eV off on average (8% of the insulator's calculated gap), mostly too low. That missed our marks, but beat predicting no change between like cases. Against 36 measured valence offsets at insulators, HSE06 was 0.73 eV off on average (36% of their size), mostly too low. That missed our marks, but beat predicting no change between like cases. HSE06's isotropic hyperfine couplings were a median of 22% from 9 measured ones. That missed our marks, but beat predicting no change between like cases."], "members": [{"member": "25%: interstitial H, 4.0 Å into the amorphous InGa₃Zn₂O₈ from interface 1, amorphous InGa₃Zn₂O₈ under amorphous Al₂O₃ (started beside O75), from the valence edge of amorphous InGa₃Zn₂O₈", "note": "In HSE06 these atoms have left their sites in the clean stack, by up to 1.6 Å: in charge 0 and −1, O75. The energies and levels of such a charge include that rearrangement.", "HSE06": 3.68, "HISS": 4.29, "r²SCAN": 2.69}, {"member": "50%: interstitial H, 6.0 Å into the amorphous InGaZnO₄ from interface 1, amorphous InGaZnO₄ under amorphous Al₂O₃ (started beside O75), from the valence edge of amorphous InGaZnO₄", "note": "In HSE06 these atoms have left their sites in the clean stack, by up to 1.7 Å: in charge +1, Zn41. The energies and levels of such a charge include that rearrangement. In HSE06's charge +1 the stack has rebonded well beyond the defect, and an atom over 5 Å away has moved by over 1 Å. Its energy and levels include that rearrangement. A cell of twice the area moves HSE06's energy of charge +1 by +0.26 eV, so the values aren't converged to better than that.", "HSE06": 3.46, "HISS": 4.03, "r²SCAN": 2.46}, {"member": "75%: interstitial H, 6.0 Å into the amorphous In₃GaZn₂O₈ from interface 1, amorphous In₃GaZn₂O₈ under amorphous Al₂O₃ (started beside O75), from the valence edge of amorphous In₃GaZn₂O₈", "HSE06": 3.45, "HISS": 4.05, "r²SCAN": 2.44}], "agreement": {"margin": 0.05, "all methods": {"on_each_member's_sign": {"agree": 3, "disagree": 0}, "on_each_pair's_order": {"agree": 2, "disagree": 0, "too_close_to_tell": 1}}, "HISS against HSE06": {"on_each_member's_sign": {"agree": 3, "disagree": 0}, "on_each_pair's_order": {"agree": 2, "disagree": 0, "too_close_to_tell": 1}, "mean_difference": 0.593, "mean_absolute_difference_as_percent_of_the_mean_size": 16.8, "mean_absolute_difference_in_changes_between_members_as_percent_of_their_mean_size": 17.4}, "r²SCAN against HSE06": {"on_each_member's_sign": {"agree": 3, "disagree": 0}, "on_each_pair's_order": {"agree": 2, "disagree": 0, "too_close_to_tell": 1}, "mean_difference": -1.0, "mean_absolute_difference_as_percent_of_the_mean_size": 28.3, "mean_absolute_difference_in_changes_between_members_as_percent_of_their_mean_size": 8.7}}}, {"quantity": "the level +1/−1, in eV over the valence edge that each member names", "methods_and_checks": ["Plane-wave PAW DFT, with waves that fade out about a cutoff of 510 eV and end at 561, the one k-point (¼, ¼, ¼) and 0.01 eV of Gaussian smearing. The meta-GGA r²SCAN and the screened hybrid HSE06 each relaxed all the atoms, at a fixed lattice. Each cell is a periodic stack of 200 to 350 atoms or so, and a charge's images are corrected for in a model of layered dielectrics. Each charge has the lowest form that a search found near that site with the charge kept at the defect. Where a level lies outside the stack's gap, one of its charges is only metastable, and may lie several eV over a form that gives its carrier to the bands. A layer's band edges are calculated apart, in the same functional on a k-mesh, and lined up by the potential at its inner atoms. They are the bulk material's, and lack a thin layer's confinement, though a monolayer's are those of the lone sheet. A crystal's have r²SCAN's shift from spin–orbit coupling, which nothing else has, and a glass's lie in the tails of its bands. Against 10 measured levels of dangling bonds at Si and SiC under SiO₂, HSE06 was 0.58 eV off on average (28% of the gap). That failed our check, as it did no better between like cases than predicting no change. On Si its +1/0 levels were on average 0.31 eV too low (28%), and its 0/−1 levels 0.13 eV too high (12%). On SiC those of a C adatom over a second-layer C, which may not be the measured centre, were 2.01 eV too high (62%). Against 46 measured levels of main-group defects in bulk crystals, placed in the middle of such stacks' channels, HSE06 gave a value for 43, and was 0.13 eV off on average (7% of the gap). That missed our marks, but beat predicting no change between like cases. Against 24 measured levels of transition metals placed likewise, HSE06 was 0.18 eV off on average (13% of the gap). That passed our check. Against 9 measured levels in insulators, which are less surely assigned, HSE06 gave a value for 7, and was 0.54 eV off on average (8% of the insulator's calculated gap), mostly too low. That missed our marks, but beat predicting no change between like cases. Against 36 measured valence offsets at insulators, HSE06 was 0.73 eV off on average (36% of their size), mostly too low. That missed our marks, but beat predicting no change between like cases. HSE06's isotropic hyperfine couplings were a median of 22% from 9 measured ones. That missed our marks, but beat predicting no change between like cases."], "members": [{"member": "25%: interstitial H, in charge +1, 3.5 Å into the amorphous InGa₃Zn₂O₈ from interface 1, amorphous InGa₃Zn₂O₈ under amorphous Al₂O₃; in charge −1, 4.0 Å into the amorphous InGa₃Zn₂O₈ from interface 1, amorphous InGa₃Zn₂O₈ under amorphous Al₂O₃ (started beside O75), from the valence edge of amorphous InGa₃Zn₂O₈", "note": "In HSE06 these atoms have left their sites in the clean stack, by up to 1.6 Å: in charge 0 and −1, O75. The energies and levels of such a charge include that rearrangement.", "HSE06": 3.5, "HISS": 4.07, "TASK": 2.63, "r²SCAN": 2.52}, {"member": "50%: interstitial H, in charge +1, 4.7 Å into the amorphous InGaZnO₄ from interface 1, amorphous InGaZnO₄ under amorphous Al₂O₃; in charge −1, 6.0 Å into the amorphous InGaZnO₄ from interface 1, amorphous InGaZnO₄ under amorphous Al₂O₃ (started beside O75), from the valence edge of amorphous InGaZnO₄", "note": "In HSE06 these atoms have left their sites in the clean stack, by up to 1.7 Å: in charge +1, Zn41. The energies and levels of such a charge include that rearrangement. In HSE06's charge +1 the stack has rebonded well beyond the defect, and an atom over 5 Å away has moved by over 1 Å. Its energy and levels include that rearrangement. A cell of twice the area moves HSE06's energy of charge +1 by +0.26 eV, so the values aren't converged to better than that.", "HSE06": 3.48, "HISS": 4.06, "TASK": 2.57, "r²SCAN": 2.53}, {"member": "75%: interstitial H, in charge +1, 6.8 Å into the amorphous In₃GaZn₂O₈ from interface 2, amorphous In₃GaZn₂O₈ over amorphous Al₂O₃; in charge −1, 6.0 Å into the amorphous In₃GaZn₂O₈ from interface 1, amorphous In₃GaZn₂O₈ under amorphous Al₂O₃ (started beside O75), from the valence edge of amorphous In₃GaZn₂O₈", "HSE06": 3.51, "HISS": 4.11, "TASK": 2.56, "r²SCAN": 2.54}], "agreement": {"margin": 0.05, "HISS against HSE06": {"on_each_member's_sign": {"agree": 3, "disagree": 0}, "on_each_pair's_order": {"agree": 0, "disagree": 0, "too_close_to_tell": 3}, "mean_difference": 0.583, "mean_absolute_difference_as_percent_of_the_mean_size": 16.7, "mean_absolute_difference_in_changes_between_members_as_percent_of_their_mean_size": null}, "TASK against HSE06": {"on_each_member's_sign": {"agree": 3, "disagree": 0}, "on_each_pair's_order": {"agree": 0, "disagree": 0, "too_close_to_tell": 3}, "mean_difference": -0.91, "mean_absolute_difference_as_percent_of_the_mean_size": 26.0, "mean_absolute_difference_in_changes_between_members_as_percent_of_their_mean_size": null}, "r²SCAN against HSE06": {"on_each_member's_sign": {"agree": 3, "disagree": 0}, "on_each_pair's_order": {"agree": 0, "disagree": 0, "too_close_to_tell": 3}, "mean_difference": -0.967, "mean_absolute_difference_as_percent_of_the_mean_size": 27.6, "mean_absolute_difference_in_changes_between_members_as_percent_of_their_mean_size": null}}}]}